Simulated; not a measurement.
{"step": "CNH2* → NH2* + C*", "face": "ZrSi₂(021)", "about": "Part of a network of reactions for the thermal atomic layer deposition of ZrSi2 on itself. The slab was cut from the crystal at rev-vdW-DF2's lattice (a = 3.698, b = 14.789, c = 3.674 Å), and is 8.9 Å thick, with its lowest 56% of atoms held and Si outermost. In rev-vdW-DF2 it had the lowest surface energy, by only 2.8%, of 36 endings of 9 low-index faces that aren't polar, each in its smallest cell, at chemical potentials midway between those of the film's equilibria with its two neighbouring solids. In rev-vdW-DF2's tests of this slab with Cl, CO and an adatom, a finer k-mesh than the energies' moved an energy of adsorption by up to 0.02 eV (1.3%), a wider cell (where the site was the same) by 0.03 eV (2.3%), and more held layers by 0.10 eV (7.1%), where the percentages are of those energies' mean size. By rev-vdW-DF2's static energies this ending would take up more Si even at the film's Si-poor limit, so a lone fragment here binds to a face that would probably be partly covered.", "method": "Plane-wave PAW DFT in our DFT code. rev-vdW-DF2 made the structures and vibrations, from starts that learned potentials proposed, and r²SCAN+rVV10, optB88-vdW and RPBE are single points on those structures. optB88-vdW is close kin to rev-vdW-DF2, so their agreement shows little, and RPBE has no dispersion, so it binds large fragments too weakly. A star marks what is adsorbed. Each fragment is alone in its cell on a clean face, where a film that grows is crowded and rough. Energies are electronic, with no zero-point energy unless they say so. The slab is Zr18Si36, with its lowest 30 atoms held, in a cell of 0.92 nm² by 25 Å, with a dipole correction. Its k-mesh is 2×2 shifted for structures and 3×3 for energies, which are extrapolated from a Gaussian smearing of 0.2 eV. Each energy had a search for lower electronic states. rev-vdW-DF2's also tested for a magnet, and the other methods have spin only where it found one. Wavenumbers are with the slab held still, so by the reduced mass the stretch of a bond to one of its atoms is too low, by up to about half where that atom is much the lighter. Reactants and products are each at their lowest found, and apart, from runs that aren't among those timed here. Atoms count as bonded within 1.22 times the sum of their covalent radii plus 0.1 Å, and hollows of different stacking aren't told apart.", "search": "The learned potential PET-MAD began 18 scans and 40 guesses with the bonds half made, and refined the lowest, which it also tried at 24 other places. Another learned potential climbed from 32 copies of the lowest tops. DFT tried 4 of the lowest paths, and a lower one may exist. Moves between sites and conformers are taken to be faster than the step. One calculator jumped between all these structures, which is the likely cause of any warning on its trajectory's energy.", "known_errors": ["Against 15 barriers of small molecules on Ru, Rh, Ir and NiAl, derived from measurements (three are those of functionals that match molecular beams, one of them RPBE), the mean absolute error was 0.41 eV (46% of the mean size) in rev-vdW-DF2, 0.50 (55%) in r²SCAN+rVV10, 0.35 (39%) in optB88-vdW and 0.16 (18%) in RPBE. On average rev-vdW-DF2 put the 7 from the gas 0.56 eV (77%) too low, the 5 splittings on the surface 0.29 eV (31%) too low and the 3 recombinations 0.28 eV (22%) too high. In rev-vdW-DF2, 29 differences between them of over 0.2 eV (0.87 on average) were 58% off, and 86% had the right sign. So rev-vdW-DF2 missed our pass mark (0.2 eV and 25%, with differences under 50% off and 85% right in sign). RPBE met it. Trends between faces are barely tested. No measured case had a halogen, a precursor or a large ligand, or was on Mo or a silicide.", "A random 162 steps were searched again on PET-MAD alone, about three times as hard and from another seed. In rev-vdW-DF2 its top was over 0.1 eV lower (about 14% of a typical barrier) in 24, and that much higher in 11. Only 10 of the lower ones were converged saddles that lead to the products, and those were at most 0.5 eV lower.", "As a test of the program alone, VASP made r²SCAN+rVV10 single points on the same structures for 1099 steps of smaller fragments without spin. Its barriers differed from our DFT code's by a mean 0.004 eV (0.6% of their mean size), and by at most 0.03."], "outcome": "The top is a saddle that was converged on DFT's forces, with a negative curvature along its mode. DFT relaxations from its two sides gave the structures before and after it. Those could stop at 0.05 eV/Å, so either may be a shelf and no true minimum.", "top_above_the_reactants_eV": {"rev-vdW-DF2": 0.58, "r²SCAN+rVV10": 0.51, "optB88-vdW": 0.55, "RPBE": 0.43, "range": "0.15 eV, 29% of their mean size (0.07 eV without RPBE)"}, "reaction_energy_eV": {"rev-vdW-DF2": -1.63, "r²SCAN+rVV10": -1.92, "optB88-vdW": -1.68, "RPBE": -1.64, "range": "0.29 eV, 17% of their mean size (0.29 eV without RPBE)", "signs": "agree"}, "rates": {"about": "By transition-state theory, at kT/h over the highest in free energy of the top and the two sides, with no tunnelling, diffusion or count of equivalent paths. Where two fragments meet, a constant is per site, and is to be multiplied by both coverages. The adsorbate's atoms vibrate harmonically on a rigid slab, with imaginary modes and those under 50 cm⁻¹ raised to that, which understates the entropy of what is loosely bound.", "°C": [200, 300, 400], "forward": {"rev-vdW-DF2_zero_point_change_to_the_top_eV": -0.08, "rev-vdW-DF2_prefactor_over_the_top_at_300_°C_per_s": "1.0e+13", "log10_rate_constant_per_s": {"rev-vdW-DF2": [7.6, 8.6, 9.3], "r²SCAN+rVV10": [8.4, 9.2, 9.9], "optB88-vdW": [7.9, 8.9, 9.5], "RPBE": [9.2, 9.9, 10.4], "range": [1.6, 1.3, 1.1], "range_without_RPBE": [0.8, 0.6, 0.6]}}, "backward": {"rev-vdW-DF2_zero_point_change_to_the_top_eV": -0.04, "rev-vdW-DF2_prefactor_over_the_top_at_300_°C_per_s": "9.8e+12", "log10_rate_constant_per_s": {"rev-vdW-DF2": [-10.2, -6.1, -3.2], "r²SCAN+rVV10": [-12.5, -8.0, -4.9], "optB88-vdW": [-10.4, -6.2, -3.3], "RPBE": [-8.7, -4.9, -2.2], "range": [3.8, 3.1, 2.7], "range_without_RPBE": [2.3, 1.9, 1.7]}}}, "in_rev-vdW-DF2": {"apart": {"CNH2*": "C to 1 Si and 2 Zr; N to 1 Zr", "C*": "C to 2 Si and 2 Zr", "NH2*": "N to 1 Si and 1 Zr"}, "along_the_path": {"before": {"eV_against_the_top_on_the_structures_mesh": -0.51, "parting_C1–N2_Å": 1.5, "bonded": "C to 2 Si and 2 Zr; N to 1 Si"}, "top": {"eV_against_the_top_on_the_structures_mesh": 0.0, "parting_C1–N2_Å": 2.01, "bonded": "C to 2 Si and 2 Zr; N to 1 Si"}, "after": {"eV_against_the_top_on_the_structures_mesh": -1.05, "parting_C1–N2_Å": 2.9, "bonded": "C to 2 Si and 2 Zr; N to 1 Si"}}, "at_the_top": {"bonds_to_the_slab_Å": {"C1–Si(s)": [1.82, 1.93], "C1–Zr(s)": [2.33, 2.33], "N2–Si(s)": [1.85]}, "own_bonds_Å": {"N2–H3": 1.02, "N2–H4": 1.02}, "bader_charge_e": -2.34, "bader_charges_e": {"C1": -1.88, "N2": -1.23, "H3": 0.38, "H4": 0.38}, "work_function_eV": {"clean": 4.95, "with_it": 4.17}, "d_band_centre_of_the_bonded_atoms_when_clean_eV": 1.29, "largest_move_of_a_slab_atom_Å": 0.22, "wavenumbers_cm-1": "333i 129 309 387 473 561 573 689 750 1481 3365 3491", "structure_Å": "C1 0.00 0.00 0.06; N2 0.84 -0.56 1.80; H3 1.15 0.25 2.33; H4 0.20 -1.16 2.33; Zr(s) 1.27 1.39 -1.30; Zr(s) -0.81 -1.70 -1.30; Si(s) -1.48 0.99 -0.30; Si(s) 1.60 -1.07 0.20"}}, "run_times": ["a search for a fragment's poses with the learned potential PET-MAD (58 atoms): 109 s on 16 vCPUs (Intel Xeon).", "a search for a step's saddles with the learned potential PET-MAD (58 atoms): 569 s on 16 vCPUs (Intel Xeon).", "rev-vdW-DF2 search for a saddle and its ends in our DFT code, with the learned potential PET-MAD choosing the steps, 2 runs (58 atoms): 213 to 498 s each on 16 vCPUs (AMD EPYC).", "rev-vdW-DF2 relaxation of a slab in our DFT code (54 atoms): 18 s on 16 vCPUs (AMD EPYC).", "rev-vdW-DF2 single point on a slab in our DFT code, with a search for lower electronic states, 3 runs (54 to 58 atoms): 11 to 155 s each on 16 vCPUs (AMD EPYC, Intel Xeon).", "r²SCAN+rVV10 single point on a slab in our DFT code, with a search for lower electronic states, 2 runs (54 to 58 atoms): 105 to 110 s each on 16 vCPUs (Intel Xeon).", "optB88-vdW single point on a slab in our DFT code, with a search for lower electronic states, 2 runs (54 to 58 atoms): 21 to 50 s each on 16 vCPUs (AMD EPYC, Intel Xeon).", "RPBE single point on a slab in our DFT code, with a search for lower electronic states, 2 runs (54 to 58 atoms): 16 to 28 s each on 16 vCPUs (AMD EPYC).", "searches for saddles and their ends with a learned potential, and not DFT (58 atoms): 31 s on one shared H100.", "rev-vdW-DF2 force constants of an adsorbate by finite differences in our DFT code (58 atoms): 210 s on 16 vCPUs (Intel Xeon)."]}